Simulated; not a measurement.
{"formula": "Er3FeSi3", "space_group": "C2/m", "property": "Bader charges", "method": {"name": "r²SCAN, with Bader's analysis of the density", "program": "our DFT code", "known_error": "In our tests on ten compounds of lanthanides with 4f in the core, our DFT code's charge on the lanthanide was 0.03 to 0.08 e higher than VASP's, and no other element's differed by more."}, "notes": ["Sites are numbered by element in the order of the structure's list, and are given only where an element's atoms differ by 0.05 e or more.", "A Bader charge is not an oxidation state: in a salt it's usually smaller, and in an alloy it also counts how the atoms share the space.", "Our own script averages the atoms' charges, and gives any maximum of the density on a bond between two like atoms of a non-metal or metalloid to those atoms.", "Electrons between the atoms, as in an electride, count as an atom's unless the density has a maximum there.", "The remaining notes are on the crystal's structure and ground state.", "Er is calculated as trivalent, with its 4f electrons held in the core, so their moment and levels are left out. Its PAW file is pslibrary's, regenerated with an added f projector that was set by agreement with VASP.", "r²SCAN puts the magnetic metals Cr, Fe and Co too low in energy beside many of their compounds, so one that has been made can seem unstable, most of all where that element is among its competing phases.", "r²SCAN can give a metal moments that are too large, or that the real one lacks, and can choose the wrong order."], "caution": "The crystal's structure or ground state is in some doubt; see the notes after the results.", "values": {"mean_charges_e": {"Er": 1.45, "Fe": -0.35, "Si": -1.33}, "charges_of_unlike_sites_e": {"Er1": 1.49, "Er2": 1.41, "Er3": 1.45, "Si1": -0.98, "Si2": -1.48, "Si3": -1.52}, "mean_basin_volumes_Å3": {"Er": 16.6, "Fe": 15.5, "Si": 23.3}}, "structure": {"cell": {"a": 10.381, "b": 4.15, "c": 13.434, "beta": 110.8}, "sites": [["Er", "4i", 0.0256, 0, 0.3785], ["Er", "4i", 0.1016, 0, 0.9209], ["Er", "4i", 0.2476, 0, 0.2276], ["Fe", "4i", 0.2548, 0, 0.59], ["Si", "4i", 0.3615, 0, 0.4567], ["Si", "4i", 0.3861, 0, 0.9247], ["Si", "4i", 0.4505, 0, 0.7627]], "relaxed_in": "r²SCAN", "starting_structure": "a calculated one from the Materials Project"}, "ground_state": {"method": "r²SCAN", "program": "our DFT code", "energy_above_hull_meV_per_atom": 3, "magnetic_order_without_4f_moments": "antiferromagnetic"}, "notes_on_the_results": {"notes": ["The remaining notes are on the crystal's structure and ground state.", "In its magnetic order, a distortion shifts atoms by up to 0.02 Å, which is averaged out in the structure that is given."]}, "run_times": {"this_property": ["Our DFT code, r²SCAN single point with Bader charges (28 atoms, 192 k-points, spin-polarised): 3.7 min on 16 vCPUs (AMD EPYC)."]}}